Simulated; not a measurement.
{"film": "amorphous Ga–Zn oxide (Ga:Zn = 1:5)", "defect": "one added H", "method": "Plane-wave PAW DFT in VASP 6.6.1, with the potentials In_d, Ga_d_GW, Zn, O and H, at 450 eV, in a periodic amorphous cell of about 72 metal atoms, made self-consistent at the one k-point (¼, ¼, ¼). Each run begins with a rough one in PBEsol, which in a charged cell gives a BRMIX warning, as it starts from neutral atoms. Every run is a single point at a structure that r²SCAN relaxed in our DFT code, in a cell that a learned potential had quenched. A defect's structure is a minimum from a search about one site. It needn't be the lowest there, nor its charge the stable one. The cell has one defect for about 100 O, and a uniform background cancels any charge. Its O are matched to the perfect film's by the least movement, which also names any vacant site, and a distance from the defect is from the nearest of that site and its H. r²SCAN and LAK are meta-GGAs, and HSE06 is a screened hybrid. A quadrupole coupling, as NMR sees it, is C_Q = eQV_zz/h, where V_zz is the largest principal value in size of the electric field gradient at the nucleus, with the atoms at rest and no spin. η is that tensor's asymmetry, from 0 to 1, and near 1 the sign of C_Q means little. Q is 2.85783 for ²H, −25.58 for ¹⁷O, 772 for ¹¹⁵In, 107 for ⁷¹Ga and 122 for ⁶⁷Zn, in mb (Pyykkö, Mol. Phys. 116, 1328, 2018), the last good to 8%. The cores are frozen, so their polarisation is left out. The atoms described are any H, any hydroxyl's O, the nearest metal to any H on metal and, where electrons are trapped, the nearby metal or pair of metals whose spheres gain most s electrons in r²SCAN. Beside an H, those must also match the metals that hold the electrons in our DFT code. If that leaves no O or no metal, the most changed one is added, which is that within 4 Å whose 1s level the defect moves most, up or down. In, Ga and Zn count as bonded to O within 2.65, 2.35 and 2.5 Å, and to H within 2.45, 2.2 and 2.25, and H to O within 1.3.", "film's_making": "The film is modelled by 7 cubic, periodic and stoichiometric cells of 150 atoms, with no surface and no hydrogen of their own. A learned potential cooled each from a melt, at 30 K/ps from 1,900 to 700 K, at no pressure. Most compositions were cooled more slowly, but those like this one then tend to crystallise. 1 more of this film's cells was dropped for beginning to crystallise. r²SCAN relaxed the cells to zero pressure, though a cube keeps a shear stress of about 1 GPa, and aged them: it put a vacancy (neutral, and +2) or a proton at each O, or a hydride beside each metal atom, relaxed, undid that and relaxed again, and kept any form that was over 0.04 eV lower with no O–O or metal–metal bond. A wider search can still find lower ones. A sputtered or ALD film isn't made so, and its structure may differ.", "known_errors": "Against PySCF's r²SCAN with all electrons in 11 small molecules, the gradients at In, Ga and Zn were on average 10 to 12% too small with the usual potentials, and 2 to 4% with semicore ones, which free the next s and p shells. With either they were about 4% too small at O, and 3% too large at H. In four cells of amorphous InGaZnO₄, semicore potentials raised In's by 10%, Ga's by 9% and Zn's by 4%. No value here is corrected for that. In five defects' cells with the usual potentials, a cutoff of 600 eV or four k-points moved an element's in r²SCAN by under 1% on average. No larger cell was tried, and no second code has repeated a film.", "lab_check": "Against seven measured couplings of Zn, Ga and O in crystalline oxides and hydroxides, r²SCAN's median miss was 20%, which misses our bar of 15%, LAK's 20% and HSE06's 18%. r²SCAN's were 20 to 26% too small at three Ga, 43% at the one Zn, and up to 17% too large at three O. With semicore potentials, which we tried afterwards, its median miss was 18%. We found none at In or H, or in a film.", "series": "Quadrupole couplings: added H atoms in amorphous Ga–Zn oxide (Ga:Zn = 1:5)", "cell": {"name": "cell 6, site 72", "atoms_with_no_defect": "Ga12 Zn60 O78", "side_Å": 12.24, "film's_density_g/cm³": 5.27}, "charge": "+1", "hydrogen_is": "a hydroxyl", "atoms_within_4_Å_of_the_defect_or_described_below,_by_their_numbers_in_this_cell,_xyz_in_Å": "H 150: 0.00 0.00 0.00; O 145: -0.02 0.95 0.26; O 131: -0.32 -1.83 -0.33; Zn 23: -1.49 1.22 1.51; Zn 31: 1.72 1.89 -0.06; Zn 22: -2.16 -1.95 -0.95; Ga 6: -0.35 -2.84 1.20; Zn 48: -1.81 1.17 -2.26; Zn 55: 1.09 -2.69 -1.43; O 86: -0.07 0.91 -3.19; O 72: 2.97 -1.52 0.49; O 148: 0.96 -2.25 2.35; O 121: -2.92 -0.30 -1.72; Zn 68: 2.52 -0.84 2.27; O 96: -1.92 -0.10 2.98; O 107: 3.34 0.99 -0.72; Zn 34: -0.20 -0.98 3.46; O 98: 2.26 -1.48 -2.46; Ga 8: 3.41 -0.79 -1.12; O 142: 1.35 0.19 3.45; O 143: -1.31 3.12 -1.67; O 89: 2.26 2.52 1.68; Zn 19: 0.95 2.05 3.05; O 77: -3.36 1.62 1.06; O 128: -1.00 2.41 3.03", "about_this_form": ["A wider search in r²SCAN has since found a lower form at this site and charge."], "nuclei": [{"nucleus": "²H of atom 150", "is": "a hydroxyl's H", "neighbours_(and_how_many_O_each_metal_has)": "nearest O at 0.983 and 1.89 Å; its O has Zn at 1.95 Å (4 O), Zn at 2.00 Å (4 O)", "C_Q_MHz": {"r²SCAN": 0.24, "LAK": 0.24, "HSE06": 0.241}, "η": {"r²SCAN": 0.09, "LAK": 0.09, "HSE06": 0.09}}, {"nucleus": "¹⁷O of atom 145", "is": "a hydroxyl's O", "neighbours_(and_how_many_O_each_metal_has)": "Zn at 1.95 Å (4 O), Zn at 2.00 Å (4 O); H at 0.983 Å", "from_the_defect_Å": 0.98, "in_the_perfect_film": "Zn at 1.89 Å (4 O), Zn at 1.91 Å (4 O), Zn at 1.92 Å (4 O)", "moved_from_there_Å": 0.34, "in_the_perfect_film_in_r²SCAN": {"C_Q_MHz": 5.34, "η": 0.51}, "C_Q_MHz": {"r²SCAN": 6.82, "LAK": 6.66, "HSE06": 6.96}, "η": {"r²SCAN": 0.54, "LAK": 0.63, "HSE06": 0.55}}, {"nucleus": "⁶⁷Zn of atom 23", "is": "the most changed metal within 4 Å", "neighbours": "O at 1.95, 1.97, 1.99 and 2.02 Å; nearest metal Zn at 2.90 Å", "from_the_defect_Å": 2.44, "in_the_perfect_film": "O at 1.89, 2.00, 2.00 and 2.03 Å; nearest metal Zn at 2.91 Å", "moved_from_there_Å": 0.07, "in_the_perfect_film_in_r²SCAN": {"C_Q_MHz": -21.8, "η": 0.74}, "C_Q_MHz": {"r²SCAN": 17.8, "LAK": 18.1, "HSE06": 18.2}, "η": {"r²SCAN": 0.67, "LAK": 0.65, "HSE06": 0.69}}], "other_atoms_within_4_Å": {"columns": "the atom (and its neighbours), its distance from the defect in Å, C_Q in MHz in the perfect film in r²SCAN, the same here in r²SCAN, LAK and HSE06, and η here in r²SCAN", "rows": ["O 131 (GaZn2) 1.89 4.63 3.26 3.14 3.37 0.32", "Zn 31 (4 O) 2.56 22.8 17.2 17.4 17.5 0.60", "Zn 22 (4 O) 3.06 15.1 15.7 15.9 16.0 0.36", "Ga 6 (4 O) 3.10 17.2 16.7 16.7 17.4 0.46", "Zn 48 (4 O) 3.13 29.8 22.8 23.4 23.3 0.79", "Zn 55 (4 O) 3.24 10.4 9.0 9.2 9.2 0.06", "O 86 (Zn4) 3.32 -1.82 3.17 2.90 3.30 0.63", "O 72 (Ga2Zn) 3.37 5.28 5.34 5.09 5.49 0.27", "O 148 (GaZn3) 3.39 3.12 3.18 3.05 3.26 0.92", "O 121 (Zn4) 3.40 1.75 1.33 1.29 1.33 0.76", "Zn 68 (4 O) 3.49 40.4 39.8 40.7 40.1 0.30", "O 96 (GaZn3) 3.54 1.84 1.82 1.83 1.81 0.87", "O 107 (GaZn3) 3.56 2.77 2.79 2.66 2.86 0.35", "Zn 34 (4 O) 3.60 16.2 15.8 16.1 16.0 0.82", "O 98 (GaZn3) 3.65 2.05 1.87 1.73 1.93 0.59", "Ga 8 (4 O) 3.68 -12.0 -12.7 -12.7 -13.3 0.77", "O 142 (Zn4) 3.71 -1.73 -1.58 -1.56 -1.58 0.21", "O 143 (GaZn3) 3.78 3.27 -3.25 -3.04 -3.39 0.76", "O 89 (Zn4) 3.78 -1.68 1.52 -1.54 1.54 0.98", "Zn 19 (4 O) 3.80 16.6 16.3 16.7 16.7 0.49", "O 77 (Zn4) 3.88 3.61 3.55 3.36 3.65 0.10", "O 128 (Zn4) 4.00 2.14 2.02 1.95 2.10 0.69"]}, "run_times": ["r²SCAN ground state, with core levels and field gradients, in VASP, 2 runs (150 to 151 atoms): 438 to 452 s each on 16 vCPUs (AMD EPYC).", "LAK ground state, with core levels and field gradients, in VASP (151 atoms): 404 s on 16 vCPUs (Intel Xeon).", "HSE06 ground state, with core levels and field gradients, in VASP (151 atoms): 2,361 s on 16 vCPUs (AMD EPYC)."]}